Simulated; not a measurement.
{"formula": "Sn2AsP", "space_group": "Amm2", "property": "relaxed structure and formation energy", "method": {"name": "r²SCAN", "program": "dft", "known_error": "On compounds other than oxides and halides in our tests, it missed measured formation enthalpies by 0.06 eV per atom and volumes by 1.6% on average. Its competing phases and elements may have used any of our builds. Put on one zero, their energies agreed within 0.13 meV per atom in nine of ten, but about one magnetic run in fifty ended in another state."}, "notes": ["A learned potential took the relaxation's first steps, and DFT finished it. No distortion of lower symmetry was looked for, except any that an order of spins or orbitals brings, so the crystal may be unstable against one.", "The values with spin–orbit coupling rest on a further run, with no atom moved. All the others leave it out.", "The hull is built from a list of measured and predicted phases of these elements, in the same method. Most of those were relaxed by a learned potential and then loosely by DFT, which in a few left the potential's cell as it was.", "The states at the Fermi level are averaged over about 0.1 eV.", "A label such as Sn1 counts that element's sites, in the structure's order.", "Our list of phases has no other structure of this formula, so none was compared.", "r²SCAN puts grey tin, the reference for Sn, about 0.1 eV per atom too far below white tin, the metal (against the real difference in Mehl et al., arXiv:2010.07168). So a metal's formation energy can be about 0.1 eV too high for each Sn atom, as our fit to measured intermetallics also finds, with a wide scatter. That changes its energy above the hull only where elemental Sn is a competing phase."], "values": {"formation_energy_eV_per_atom": -0.027, "energy_above_hull_meV_per_atom": 38, "cohesive_energy_eV_per_atom": 3.22, "band_gap_eV": 0.0, "states_at_fermi_level_per_eV_per_atom": 0.27, "unenhanced_sommerfeld_coefficient_mJ_per_K2_per_mol_of_atoms": 0.63, "density_g_per_cm3": 6.02, "volume_Å3_per_atom": 23.68, "magnetic_order": "none", "formation_energy_with_spin_orbit_eV_per_atom": -0.021, "band_gap_with_spin_orbit_eV": 0.0, "states_at_fermi_level_with_spin_orbit_per_eV_per_atom": 0.27, "dimensions_of_bonding": 3, "is_polar": true, "nearest_neighbours_Å": {"Sn–P": 2.61, "Sn–As": 2.7}, "neighbours": {"Sn1": "3 As (1 at 2.70 and 2 at 2.79 Å) and 2 P at 2.78 Å [SnAs₃P₂ square pyramid]", "Sn2": "3 P (1 at 2.61 and 2 at 2.81 Å) and 2 As at 2.81 Å [SnP₃As₂ square pyramid]", "As": "5 Sn (1 at 2.70, 2 at 2.79 and 2 at 2.81 Å)", "P": "5 Sn (1 at 2.61, 2 at 2.78 and 2 at 2.81 Å)"}, "shortest_distances_of_other_pairs_Å": {"Sn–Sn": 3.91}, "lowest_mixture_of_other_formulas": [{"formula": "SnAs", "space_group": "C2/m", "share_of_atoms": 0.5, "formation_energy_eV_per_atom": -0.077, "structure_is_by_analogy": true}, {"formula": "SnP", "space_group": "P-3", "share_of_atoms": 0.5, "formation_energy_eV_per_atom": -0.053, "structure_is_from": "our own calculations"}], "energy_above_that_mixture_meV_per_atom": 38}, "structure": {"cell": {"a": 5.516, "b": 5.525, "c": 6.216}, "sites": [["Sn", "2a", 0, 0, 0], ["Sn", "2b", 0.5, 0, 0.4815], ["As", "2a", 0, 0, 0.5658], ["P", "2b", 0.5, 0, 0.0613]], "relaxed_in": "r²SCAN", "before_relaxation": {"source": "a calculated one from the Alexandria database", "space_group": "Amm2", "cell": {"a": 5.568, "b": 5.554, "c": 6.233}, "sites": [["Sn", "2a", 0, 0, 0], ["Sn", "2b", 0.5, 0, 0.4762], ["As", "2a", 0, 0, 0.5629], ["P", "2b", 0.5, 0, 0.0551]]}}, "notes_on_the_results": {"notes": ["Through its 3 As and 2 P, Sn1 shares edges with 4 Sn, and corners with 12 Sn (Sn–P/As–Sn 98 to 164°). Through its 2 As and 3 P, Sn2 shares edges with 4 Sn, and corners with 12 Sn (Sn–P/As–Sn 98 to 160°).", "The formation energy is relative to grey Sn, black As (not its usual form) and black P (measured enthalpies usually start from red P or else from white P, which lies higher).", "No moments survive from a start with parallel spins."]}, "run_times": {"relaxation_and_ground_state": ["The learned potential PET-MAD, first guess at the structure, which DFT may not use (4 atoms): 11 s on 4 vCPUs (AMD EPYC).", "r²SCAN single point, 3 runs (4 atoms): from 7 s (96 k-points, spin-polarised) to 13 s (392 k-points, spin-polarised, light settings) on 4 vCPUs (AMD EPYC), summing to 30 s.", "r²SCAN relaxation (4 atoms, 392 k-points, 6 steps): 21 s on 4 vCPUs (AMD EPYC).", "r²SCAN relaxation (4 atoms, 2,304 k-points, 7 steps): 24 s on 16 vCPUs (AMD EPYC).", "r²SCAN single point with band energies (4 atoms, 500 k-points, bands at 381 k-points): 20 s on 4 vCPUs (AMD EPYC).", "r²SCAN single point with density of states (4 atoms, 1,728 k-points): 33 s on 4 vCPUs (AMD EPYC).", "r²SCAN+SOC single point with density of states (4 atoms, 1,728 k-points): 36 s on 16 vCPUs (AMD EPYC).", "Together these used 24 vCPU-minutes."]}}